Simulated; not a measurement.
{"formula": "Rb3AsO4", "space_group": "Pnma", "property": "orbital make-up of the electronic states", "method": {"name": "r²SCAN, with Löwdin's projections of the states", "program": "our DFT code", "known_error": "In our tests on 61 crystals, our DFT code and VASP agreed within 0.05 eV on a centre and 1 point on a share nine times in ten, but another choice of orbitals often changes a share by 10 to 60% of itself, and typically moves a centre by 0.1 eV, or by 0.3 for an early metal's d and 0.7 for a metal's p."}, "notes": ["Our DFT code projects the states on free atoms' orbitals, made orthogonal by Löwdin's method, and our own script averages over energy, so counts and shares are approximate.", "A shell's centre is the mean energy of the middle 80% of its filled states, over all its element's atoms, and its marks are the means around their 10% and 90% points. Its count includes its share of the bonds, so a formally empty shell has one too.", "What a shell has below the lowest energy that is counted, as in the 2s bands of N, O and F, is left out, so its count can be short.", "Energies are from the valence-band top, and states are counted down to −12 eV, or −17 for Rb 4p and As 4s. A shell may have gaps between its marks, so its centre is a mean and needn't be a level. Weight in a distant band can pull a mark far out, and the centre too.", "The shares of the highest filled and the lowest empty state are means over any states that are degenerate with them. Those within 0.3 eV can differ, since a flatter band nearby can outweigh that state.", "These states are calculated without spin–orbit coupling, which would split Rb 4p.", "The remaining notes are on the crystal's structure and ground state.", "The gap in r²SCAN is typically 20 to 30% too narrow, by our tests."], "caution": "Some of these results are doubtful; see the notes after them.", "values": {"filled_shells": {"Rb 4p": {"electrons_per_atom": 6.0, "centre_eV": -9.17, "lower_mark_eV": -9.6, "upper_mark_eV": -8.8}, "As 4s": {"electrons_per_atom": 0.5, "centre_eV": -6.98, "lower_mark_eV": -7.9, "upper_mark_eV": -6.9}, "As 4p": {"electrons_per_atom": 1.2, "centre_eV": -3.56, "lower_mark_eV": -3.9, "upper_mark_eV": -3.1}, "O 2p": {"electrons_per_atom": 5.1, "centre_eV": -1.34, "lower_mark_eV": -4.3, "upper_mark_eV": -0.1}}, "shares_within_0.3_eV_of_the_valence_band_top_percent": {"O 2p": 98, "the rest": 2}, "shares_within_0.3_eV_of_the_conduction_band_bottom_percent": {"O 2p": 7, "As 4s": 2, "the rest": 91}, "shares_of_the_highest_filled_state_percent": {"O 2p": 98, "the rest": 2}, "shares_of_the_lowest_empty_state_percent": {"O 2p": 5, "As 4s": 2, "the rest": 93}}, "structure": {"cell": {"a": 11.938, "b": 8.595, "c": 6.365}, "sites": [["Rb", "4c", 0.0701, 0.25, 0.138], ["Rb", "8d", 0.1446, 0.007, 0.696], ["As", "4c", 0.3859, 0.25, 0.7805], ["O", "4c", 0.266, 0.25, 0.925], ["O", "4c", 0.4962, 0.25, 0.9506], ["O", "8d", 0.1092, 0.5874, 0.1294]], "relaxed_in": "r²SCAN", "starting_structure": "a calculated one from the Materials Cloud three-dimensional crystals database, as copied in the data set Massive Atomic Diversity"}, "ground_state": {"method": "r²SCAN", "program": "our DFT code", "energy_above_hull_meV_per_atom": 0, "magnetic_order": "none"}, "notes_on_the_results": {"notes": ["The highest energy at which Rb 4p holds most of the states is −8.74 eV, and the next band begins 1.60 eV above that.", "The rest of the states lies in shells that aren't named, such as most elements' outer s, or in no orbital, as between the atoms. At the conduction-band bottom it is so large that the named shells are a poor description. Most metals' empty p shells aren't projected on, so their neighbours' counts and shares take in part of that weight.", "The remaining notes are on the crystal's structure and ground state.", "Only estimates put some other structures of this formula higher, so one may still be lower. They rest partly on a stored DFT result in our DFT code's r²SCAN+rVV10, shifted by a fit to the scale of our DFT code's r²SCAN, and partly on a structure that a learned potential relaxed, and DFT didn't."]}, "run_times": {"this_property": ["Our DFT code, r²SCAN single point with density of states (32 atoms, 36 k-points, 315-point k-mesh for the density of states): 78 s on 16 vCPUs (AMD EPYC)."]}}